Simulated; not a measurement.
{"formula": "Sr3(BO3)2", "space_group": "Pnnm", "property": "refractive index and optical absorption", "method": {"name": "r²SCAN by independent particles, moved to HSE06's gap, without excitons, local fields, phonons or spin–orbit coupling", "program": "dft", "known_error": "In our tests on 54 crystals with direct gaps over 1.2 eV, it missed the refractive index measured below the gap by 3% on average, while Abbe numbers were about a quarter too high, and absorption near the edge was often only half the measured."}, "notes": ["The remaining notes are on the crystal's structure and ground state.", "The gap in r²SCAN is typically 20 to 30% too narrow, by our tests."], "values": {"refractive_index_at_long_wavelengths": 1.66, "electronic_permittivity": 2.75, "refractive_index_at_589_nm": 1.67, "refractive_index_at_589_nm_by_polarisation": {"along a": 1.68, "along b": 1.66, "along c": 1.68}, "birefringence_at_long_wavelengths": 0.021, "birefringence_at_589_nm": 0.022, "abbe_number": 58, "onset_of_direct_absorption_at_1_per_μm_eV": 6.1, "onset_above_band_gap_eV": 0.8, "onset_of_direct_absorption_at_10_per_μm_eV": 6.52, "direct_absorption_at_589_nm_per_μm": 0, "efficiency_of_an_ideal_solar_cell_0.5_μm_thick_by_direct_absorption_percent": 0.0}, "structure": {"cell": {"a": 5.011, "b": 6.572, "c": 9.711}, "sites": [["Sr", "2a", 0, 0, 0], ["Sr", "4f", 0, 0.5, 0.188], ["B", "4g", 0.4686, 0.2622, 0], ["O", "4g", 0.265, 0.6856, 0], ["O", "8h", 0.167, 0.7261, 0.377]], "relaxed_in": "r²SCAN", "starting_structure": "a guess, made by putting other elements into another crystal's structure, and relaxing or resizing it with learned potentials"}, "ground_state": {"method": "r²SCAN", "program": "dft", "energy_above_hull_meV_per_atom": 59, "magnetic_order": "none"}, "notes_on_the_results": {"notes": ["Every transition is moved up by 1.12 eV, which makes the least direct gap 5.30 eV, as in HSE06. That is also its band gap.", "The transition across r²SCAN's least direct gap, at Γ, is forbidden or nearly so: its Kane energy 2|p|²/m is under 0.01 eV. The first transition at that point whose mean Kane energy is 1 eV or more lies 0.97 eV higher.", "Direct absorption that is under 1 per μm, but can still matter in a thick piece, begins at the least direct gap of 5.30 eV.", "Some polarisation reaches 1 per μm at 6.05 eV, and at 6.37 eV all of them do, a spread of 0.32 eV. By axis, it is first reached at 6.25 eV along a, 6.37 eV along b and 6.05 eV along c.", "Up to 12 eV, the mean ε₂, smoothed by 0.1 eV, has peaks of 0.52 at 6.6 eV and 3.5 at 10.3 eV.", "The onsets share the error of HSE06's gap. In our tests on crystals other than halides to which it gave 4 to 6 eV, HSE06 missed 14 measured band gaps by 0.4 eV on average, nearly always too narrow, and 28 edges of absorption by as much, either way.", "The remaining notes are on the crystal's structure and ground state.", "The crystal lies 59 meV per atom above another structure of this formula, a measured one (COD 1100067) in space group R-3c."]}, "run_times": {"this_property": ["HSE06 single point with band energies (22 atoms, 16 k-points, bands at 5 k-points): 21 s on 16 vCPUs (AMD EPYC).", "r²SCAN single point with independent-particle optics (22 atoms, 48 k-points, 24-point k-mesh for the optics, 170 bands, k·p interpolation between the k-points): 82 s on 4 vCPUs (AMD EPYC).", "r²SCAN single point with independent-particle optics (22 atoms, 48 k-points, 1 k-point for the optics, 69 empty bands): 25 s on 4 vCPUs (AMD EPYC).", "Together these used 13 vCPU-minutes."]}}